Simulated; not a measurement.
{"formula": "Y2Co5Ni5", "space_group": "Pmmm", "property": "Bader charges", "method": {"name": "r²SCAN, with Bader's analysis of the density", "program": "our DFT code", "known_error": "In our tests on over 100 crystals, our DFT code's and VASP's mean charges of an element differed by 0.01 e in the median, and by about 0.3 e at most, in perchlorates, where our DFT code's match a calculation with all the electrons."}, "notes": ["A Bader charge is not an oxidation state: in a salt it's usually smaller, and in an alloy it also counts how the atoms share the space.", "Our own script averages the atoms' charges, and gives any maximum of the density on a bond between two like atoms of a non-metal or metalloid to those atoms.", "Electrons between the atoms, as in an electride, count as an atom's unless the density has a maximum there.", "The remaining notes are on the crystal's structure and ground state.", "r²SCAN puts the magnetic metals Cr, Fe and Co too low in energy beside many of their compounds, so one that has been made can seem unstable, most of all where that element is among its competing phases.", "r²SCAN can give a metal moments that are too large, or that the real one lacks, and can choose the wrong order."], "values": {"mean_charges_e": {"Y": 1.71, "Co": -0.21, "Ni": -0.48}, "mean_basin_volumes_Å3": {"Y": 14.1, "Co": 13.6, "Ni": 13.5}}, "structure": {"cell": {"a": 3.978, "b": 4.764, "c": 8.621}, "sites": [["Y", "1a", 0, 0, 0], ["Y", "1g", 0, 0.5, 0.5], ["Co", "1d", 0.5, 0, 0.5], ["Co", "4v", 0.5, 0.2468, 0.2503], ["Ni", "1f", 0.5, 0.5, 0], ["Ni", "2q", 0, 0, 0.3278], ["Ni", "2r", 0, 0.5, 0.1738]], "relaxed_in": "r²SCAN", "starting_structure": "a calculated one from the Alexandria database"}, "ground_state": {"method": "r²SCAN", "program": "our DFT code", "energy_above_hull_meV_per_atom": 40, "magnetic_order": "ferromagnetic"}, "run_times": {"this_property": ["Our DFT code, r²SCAN single point with Bader charges (12 atoms, 576 k-points, spin-polarised): 68 s on 16 vCPUs (AMD EPYC)."]}}